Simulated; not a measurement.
{"film": "Ir", "face": "Ir(111)", "precursor": "Ir(acac)(CO)2", "co_reactants": ["CH3OH"], "abbreviations": {"Hacac": "acetylacetone (enol), C5H8O2", "acac": "acetylacetonate, C5H7O2"}, "about": "A calculated cycle of thermal atomic layer deposition (ALD), in growth on one face of the film itself, so it says nothing of nucleation on another material. Its values are calculated, and use a measurement only where they say so. The precursor and the process may never have been tried, and volatility wasn't calculated. * marks an adsorbed species, (g) a gas and (s) a solid. Formulas show which atoms are joined, and no multiple bonds.", "caveat": "In rev-vdW-DF2's tests of this slab with Cl, CO and an adatom, a finer k-mesh than the energies' moved an energy of adsorption by up to 0.02 eV (1.0%), a wider cell (where the site was the same) by 0.05 eV (2.3%), and more held layers by 0.06 eV (2.9%), where the percentages are of those energies' mean size.", "series": ["Thermal ALD on Ir(111) with CH3OH, in which the metal's precursor changes", "Thermal ALD on Ir(111) from Ir(acac)(CO)2, in which the co-reactant changes", "Thermal ALD from Ir(acac)(CO)2 and CH3OH, in which the film or its face changes"], "conditions": "Ir(acac)(CO)2 at 10 Pa for 2 s, then CH3OH at 100 Pa for 10 s, each followed by 5 s in vacuum.", "method": {"slab": "The slab was cut from the crystal at rev-vdW-DF2's lattice (a = 3.859 Å), and is 11.1 Å thick, with its lowest 67% of atoms held.", "dft": "Plane-wave PAW DFT in our DFT code. Each adsorbed fragment and each step was calculated alone on a slab about 11 to 14 Å wide. Learned potentials proposed poses and paths, and rev-vdW-DF2 gave the structures and the adsorbates' harmonic vibrations. r²SCAN+rVV10, optB88-vdW and RPBE are single points on those. optB88-vdW is close kin to rev-vdW-DF2, so their agreement shows little. RPBE has no dispersion, and can leave a molecule unbound on those structures, which acts as a false barrier to its landing, so its kinetics means little for bulky precursors.", "network": "The steps were listed by rule: the loss of each ligand, the scissions of small fragments, chosen transfers of H and of ligands, and the ways to volatile products. A step outside that list may be faster. A metal complex or silane that any of our cycles doses is taken only in the pose in which it lands, even where a step makes it on the face. Some have a form that is lower by 0.2 to about 2 eV, so such a step can be far too slow. A larger ligand breaks down only by the one or two routes that a rough search with the learned potential PET-MAD found easiest, and takes H in one order. That choice matters: for one Ru precursor, adding other cycles' carbon fragments cut the growth 7 to 600 times, and the precursor's own deposition thousands of times.", "rates": "Harmonic transition-state theory, on the adsorbates' own modes less a saddle's lowest, with those under 50 cm⁻¹ raised to that, and ideal gases with their full entropy. There's no tunnelling, and equivalent paths count once. Diffusion and a molecule's landing in its adsorbed state are assumed to have no barrier. An atom joins or leaves a solid, with no barrier, as a bare adatom. On a flat face a lone one usually lies well above the solid, so the last ligand may leave more easily at a real step or island. A metal atom can also do so with one of the face's O, as at a kink, and in a further run with one halogen. Either can give etching, which may or may not be real. Where DFT's layers of a compound film's own elements, or of Al or Zn, gather into islands, atoms also pass straight between those and the solids, which can speed etching as well as growth, though a step's values are a lone adatom's. Other atoms first have to leave theirs.", "simulation": "Our own mean-field rate equations, with 15 sites a nm² and nothing fitted to measurements, ran from the clean face for up to 100 cycles. Residues can go on building up for thousands, so even a growth that isn't marked as still changing may later fall, or stop. By-products never return, one with a metal, Si or B but no C or H leaves no faster than its vapour pressure in that functional allows (where it isn't also a reactant, and the calculated solids and 100 Pa of O2 can make it up; RPBE's is often many powers of ten above the others', and can give false etching), and the face keeps its structure. In a cycle, residues stay on top and block the face, and a solid that their chemical potentials favour is only noted. The precursor was also run by itself, on the steps that all its cycles on this face share, and once more with its metal's carbides, nitrides, oxides and phosphides free to grow and one atomic layer of the film within reach. Any carbon of its own can also become graphite, with no barrier, in a third such run, and in no other. In those three its own O, and its N except on a nitride, are crowded as its other fragments are. No other solid has a surface of its own, so the model can miss the growth of an oxide that ends a real window. The cycles ended sooner only where they repeated exactly, or were very slow to integrate. Any others are marked as still changing if their deposit varied by over 5% plus 0.005 atoms a nm² in the last 30, unless they swing. A swing's mean can depend on the time steps. Bare foreign adatoms that are under 1e-20 a site name no solid, unless the face also holds islands of them, or bare carbon chains.", "crowding": "A fragment's binding weakens as in DFT's layers of it, or of one with the same two or more atoms other than H, and steeply beyond the densest, which a small cell can make too sharp for a large ligand. Any other, and NH3, is raised by the layer's spreading pressure times its van der Waals footprint, and if it's volatile by at most its binding. Any attraction in DFT's layers is left out, unless single atoms gather into islands. A gas with a calculated vapour pressure counts as volatile above 1e-4 Pa, a sharp switch that can itself start or stop the growth. Only this cycle's own layers lend their curves, so another cycle on this face may crowd the same fragment differently. A molecule that may lie on top of the layer takes almost no room, so one that evaporates slowly can pile up past a layer. A metal complex's saddle is raised as its reactants are, and any other by the mean of its two sides. There are no hydrogen bonds between unlike species, so NH3 and H2O are hindered too much. In 5678 of our rev-vdW-DF2 calculations of a fragment or a saddle in a layer of another, made after this rule was chosen, the mean rise was 0.52 eV, and 0.80 eV by this rule, whose mean error was 0.50 eV (77% of the rises' mean size). 40% of those layers were of O, CO, Cl or F, and 75% on pure metals. A full layer can jam, since a step's products need their whole size in it, which can give a false lack of growth. Growth can be very sensitive to those sizes: making one residue 7% smaller cut one cycle's a hundredfold, and giving fragments that differ only in H their own sizes, in place of one, moved some onsets by over 200 K, in several functionals alike. The model also assumes that H crowds only H, that bare metal atoms crowd only each other, that a co-reactant's own O, N, halogen, Si, B, Al or Zn species crowd only each other (but for O beside a halide or oxide precursor), and that all the rest crowd each other. In DFT's layers those groups do crowd each other. The assumption stands in for a real layer's defects and for reactions on top of it, so the groups' amounts can add up to more than a real face holds. One further run has a single group. Where a layer was calculated in two cells, and its lone fragment binds more strongly in the wider one than in the narrower, that gain is left out, as is any smaller repulsion."}, "checks_against_measurements": ["This model missed our pass mark against published processes (70% of each outcome right, and temperatures within 50 K, better than guessing their median and 75% in order). So did an earlier version, whose cases guided its changes. It ran at its own doses, on flat faces, and is fitted to no case, but wasn't built blind to any. Growth counted, self-limited or not, at any temperature that the paper tried, unless one foreign solid stayed favoured. The figures are rev-vdW-DF2's. Its new cases are too few for a pass. Of 6 processes that grew the metal, it grew it in 3, but all of those are just old cases with one more dose. In 6 that grew an oxide or a nitride, it grew no metal, but nothing else either. For 7 precursors, its temperatures of decomposition were a mean 219 K from the published ones (42% of the absolute temperature; +162 K with its sign), or 120 K (23%; +40 K) if their carbon can become graphite, against 85 K for guessing their median. Many of the published ones are only upper bounds, and one is disputed. On the old cases, which are no test of the changes, it grew the metal in 19 of the 24 that did (RPBE in 4, and rev-vdW-DF2 in 2 if every adsorbate crowds every other), and wrongly in 3 of the 11 that didn't. It was off by 78 K (16%; +58 K) in 18 lowest reported temperatures of growth, against 47 K for guessing, and by 267 K (50%; +255 K) in 8 of decomposition, or 126 K (24%; +37 K) with graphite, against 86 K. Temperatures outside 50 to 650 °C count as those ends, and without graphite 9 of the 15 precursors didn't decompose below 650 °C. Most of the processes that grew the metal burn the ligands of Ru, Rh or Ir, and none confirms the model's growth from a chloride, or of a silicide or an aluminide.", "Against the tabulated enthalpies of 26 whole reactions of 12 precursors (halides, carbonyls and RuO₄), for each molecule of precursor, the mean absolute error was 1.57 eV (47% of the mean size) in rev-vdW-DF2, 1.59 (47%) in r²SCAN+rVV10, 1.94 (57%) in optB88-vdW and 1.76 (52%) in RPBE. Every one was too far uphill in every method, so the methods' spread doesn't show this error. VASP repeated three of them in all but RPBE, and was a further 0.05 to 0.36 eV uphill (2% to 13% of the error). In rev-vdW-DF2, 93 differences between them of over 0.3 eV (5.1 on average) were 15% off, and 95% had the right sign. So rev-vdW-DF2 missed our pass mark (0.5 eV and 15%). For 3 that burn two precursors' ligands, the mean absolute error was 5.53 eV (8.9% of the mean size) in rev-vdW-DF2, 4.46 (7.1%) in r²SCAN+rVV10, 5.67 (9.1%) in optB88-vdW and 4.88 (7.8%) in RPBE. So rev-vdW-DF2 missed our pass mark (the same).", "Against 15 barriers of small molecules on Ru, Rh, Ir and NiAl, derived from measurements (three are those of functionals that match molecular beams, one of them RPBE), the mean absolute error was 0.41 eV (46% of the mean size) in rev-vdW-DF2, 0.50 (55%) in r²SCAN+rVV10, 0.35 (39%) in optB88-vdW and 0.16 (18%) in RPBE. On average rev-vdW-DF2 put the 7 from the gas 0.56 eV (77%) too low, the 5 splittings on the surface 0.29 eV (31%) too low and the 3 recombinations 0.28 eV (22%) too high. In rev-vdW-DF2, 29 differences between them of over 0.2 eV (0.87 on average) were 58% off, and 86% had the right sign. So rev-vdW-DF2 missed our pass mark (0.2 eV and 25%, with differences under 50% off and 85% right in sign). RPBE met it. Trends between faces are barely tested. No measured case had a halogen, a precursor or a large ligand, or was on Mo or a silicide.", "Against 9 binding energies of H, O and small molecules on Ru, Rh and Ir, derived from measurements, the mean absolute error was 0.33 eV (29% of the mean size) in rev-vdW-DF2, 0.49 (43%) in r²SCAN+rVV10, 0.33 (29%) in optB88-vdW and 0.29 (25%) in RPBE. In rev-vdW-DF2, all of them were too strong. RPBE's error is mostly that of NH₃ and two alkanes, which it binds too weakly or not at all. In rev-vdW-DF2, 7 differences between them of over 0.2 eV (0.61 on average) were 25% off, and 100% had the right sign. So rev-vdW-DF2 missed our pass mark (0.2 eV and 25%, with differences under 50% off and 85% right in sign). Trends between faces are barely tested. No measured case had a halogen, a precursor or a large ligand, or was on Mo or a compound."], "this_network": {"fragments": 52, "steps": {"with a saddle": 80, "with an estimated top": 2}, "layers": 11}, "how_steps_are_given": "Each functional's list is the reaction energy and the barrier (electronic, in eV), and log10 of the rate constant per second at 200, 300 and 400 °C. All are for the bare face, and count from reactants that lie apart, so crowding changes them. A rate is the constant times each reactant's coverage, and a landing's is for one site at its dose's pressure. The bonds and the prefactor are rev-vdW-DF2's, and the prefactor goes with the electronic barrier at 300 °C. The lists of fastest steps rank only scissions, chosen transfers and desorption, and not additions or most other reverse steps, which may be faster.", "cycle": {"simulation": "rev-vdW-DF2's at 275 °C", "outcome": "unlimited growth, with solid C favoured", "its last cycle's balance for each Ir atom, to two figures, without traces but with side reactions, which an endless supply of gas can make huge": "Ir(acac)(CO)2(g) + 1.8 CH3OH(g) → Ir(s) + 0.81 HCHO(g) + 1.5 C2H2(g) + 4.9 CO(g) + 4.8 H2(g)", "doubt": "For its gases to leave at 275 °C, the model's crowding has to weaken their binding: C2H2's by at least 1.0 eV. On a real face they may stay, or react in another way.", "route": "One closed route along that cycle's net flows, for one unit of Ir. Others run beside it, so its net reaction needn't be the balance. On balance this route takes up no CH3OH.", "net": {"reaction": "Ir(acac)(CO)2(g) → Ir(s) + 3/2 C2H2(g) + 4 CO(g) + 2 H2(g)", "electronic energy, and free energy at 200, 300 and 400 °C with each gas at 1 bar, in eV": {"rev-vdW-DF2": [8.03, 2.69, 1.74, 0.8], "r²SCAN+rVV10": [8.64, 3.3, 2.36, 1.42], "optB88-vdW": [7.86, 2.52, 1.58, 0.63], "RPBE": [7.3, 1.96, 1.02, 0.08]}, "agreement": "The functionals agree on the sign at 300 °C, where they differ by up to 1.34 eV, or 80% of its mean size.", "by_other_methods": {"about": "Enthalpy at 298 K, partly from measurement. The gases and the solid's free atoms are in each method, in Gaussians, with rev-vdW-DF2's vibrations. The atoms condense by their elements' measured enthalpies of sublimation (CRC Handbook, 2000), and a compound forms from its elements in rev-vdW-DF2. It has no spin–orbit coupling, whose lowering of a heavy atom would put deposition further downhill. No rate or simulation uses it. Against the tabulated enthalpies of 12 reductions of gaseous halides and oxides by H₂, the mean absolute error was 0.46 eV (20% of the mean size) in ωB97M-V, 0.55 (23%) in ωB97M(2) and 0.35 (15%) in CCSD(T). So ωB97M-V missed our pass mark (0.5 eV and 15%). On the 26 reactions by which the slabs' methods were checked, the mean absolute error was 0.72 eV (21% of the mean size) in ωB97M-V, 0.85 (25%) in ωB97M(2) and 0.32 (9.4%) in CCSD(T). On the 3 that burn ligands, the mean absolute error was 1.68 eV (2.7% of the mean size) in ωB97M-V, 1.68 (2.7%) in ωB97M(2) and 0.32 (2.1%) in CCSD(T) (on the 1 that gave a value). No scored case had Rh or Ir.", "enthalpy_at_25_°C_eV": {"CCSD(T)": 5.97, "ωB97M-V": 5.99, "ωB97M(2)": 6.64}}}, "doses": [{"dose": "Ir(acac)(CO)2", "sum": "Ir(acac)(CO)2(g) + 2 CH* → Ir(s) + CH3C(C)O* + 3/2 C2H2(g) + 3 CO(g) + 3/2 H2(g)", "steps": [{"step": "Ir(acac)(CO)2(g) → Ir(acac)(CO)2*", "rev-vdW-DF2": [-2.99, 0.0, 3.6, 3.6, 3.6], "r²SCAN+rVV10": [-3.57, 0.0, 3.6, 3.6, 3.6], "optB88-vdW": [-3.0, 0.0, 3.6, 3.6, 3.6], "RPBE": [-0.96, 0.0, 3.6, 3.6, 3.6]}, {"step": "Ir(acac)(CO)2* → Ir(acac)(CO)* + CO*", "rev-vdW-DF2": [-0.07, 0.42, 7.6, 8.3, 8.8], "r²SCAN+rVV10": [-0.07, 0.35, 8.3, 8.9, 9.4], "optB88-vdW": [-0.08, 0.45, 7.3, 8.1, 8.6], "RPBE": [-0.33, 0.79, 3.7, 5.1, 6.1], "bonds_at_the_saddle": "Ir–C 2.91 Å", "log10_prefactor": 12.0}, {"step": "Ir(acac)(CO)* → Ir(acac)* + CO*", "rev-vdW-DF2": [-0.04, 0.33, 8.7, 9.2, 9.6], "r²SCAN+rVV10": [-0.18, 0.22, 9.8, 10.1, 10.4], "optB88-vdW": [0.06, 0.34, 8.5, 9.1, 9.5], "RPBE": [0.39, 0.83, 3.3, 4.8, 5.9], "bonds_at_the_saddle": "Ir–C 2.63 Å", "log10_prefactor": 12.1}, {"step": "Ir(acac)* → Ir(CH3C(O)CC(CH3)O)* + H*", "rev-vdW-DF2": [-0.18, 0.9, 5.1, 6.5, 7.6], "r²SCAN+rVV10": [-0.25, 0.91, 4.9, 6.4, 7.5], "optB88-vdW": [-0.1, 0.95, 4.4, 6.0, 7.2], "RPBE": [0.08, 1.09, 3.0, 4.9, 6.1], "bonds_at_the_saddle": "C–H 1.50 Å", "log10_prefactor": 14.4}, {"step": "Ir(CH3C(O)CC(CH3)O)* → Ir* + CH3C(O)CC(CH3)O*", "rev-vdW-DF2": [0.32, 0.93, 3.7, 5.5, 6.7], "r²SCAN+rVV10": [0.33, 0.97, 3.3, 5.1, 6.4], "optB88-vdW": [0.27, 0.83, 4.8, 6.3, 7.4], "RPBE": [0.18, 0.78, 5.3, 6.7, 7.8], "bonds_at_the_saddle": "Ir–O 2.68 Å", "log10_prefactor": 13.6}, {"step": "CH3C(O)CC(CH3)O* → CH3C(C)O* + CH3CO*", "rev-vdW-DF2": [-0.19, 0.73, 5.0, 6.3, 7.1], "r²SCAN+rVV10": [-0.17, 0.74, 4.9, 6.2, 7.1], "optB88-vdW": [-0.17, 0.83, 4.0, 5.4, 6.4], "RPBE": [-0.48, 0.88, 3.5, 5.0, 6.0], "bonds_at_the_saddle": "C–C 1.90 Å", "log10_prefactor": 12.7}, {"step": "CH3CO* → CH2CO* + H*", "rev-vdW-DF2": [0.23, 0.95, 3.2, 4.7, 5.8], "r²SCAN+rVV10": [0.11, 0.88, 3.9, 5.4, 6.4], "optB88-vdW": [0.33, 1.08, 1.8, 3.5, 4.8], "RPBE": [0.49, 1.19, 0.6, 2.6, 4.0], "bonds_at_the_saddle": "C–H 1.48 Å", "log10_prefactor": 13.1}, {"step": "CH2CO* → CHCO* + H*", "rev-vdW-DF2": [-0.23, 0.38, 10.8, 11.3, 11.7], "r²SCAN+rVV10": [-0.17, 0.45, 10.1, 10.7, 11.2], "optB88-vdW": [-0.22, 0.42, 10.3, 10.9, 11.4], "RPBE": [-0.35, 0.26, 12.1, 12.4, 12.6], "bonds_at_the_saddle": "C–H 1.43 Å", "log10_prefactor": 14.7}, {"step": "CHCO* → CO* + CH*", "rev-vdW-DF2": [-1.31, 0.41, 9.4, 10.1, 10.6], "r²SCAN+rVV10": [-1.49, 0.37, 9.9, 10.5, 10.9], "optB88-vdW": [-1.3, 0.44, 9.2, 9.9, 10.4], "RPBE": [-1.37, 0.39, 9.6, 10.3, 10.8], "bonds_at_the_saddle": "C–C 1.66 Å", "log10_prefactor": 13.7}, {"step": "CO* → CO(g)", "times": "3", "rev-vdW-DF2": [2.18, 2.18, -6.5, -2.7, 0.0], "r²SCAN+rVV10": [2.43, 2.43, -9.2, -4.8, -1.8], "optB88-vdW": [2.13, 2.13, -6.0, -2.3, 0.4], "RPBE": [1.8, 1.8, -2.5, 0.7, 2.9], "log10_prefactor": 16.5}, {"step": "2 CH* → C2H2*", "times": "3/2", "rev-vdW-DF2": [0.63, 1.26, -0.6, 1.8, 3.5], "r²SCAN+rVV10": [0.71, 1.31, -1.2, 1.3, 3.0], "optB88-vdW": [0.56, 1.23, -0.3, 2.0, 3.6], "RPBE": [0.58, 1.23, -0.3, 2.0, 3.6], "bonds_at_the_saddle": "C–C 2.33 Å", "log10_prefactor": 12.9}, {"step": "C2H2* → C2H2(g)", "times": "3/2", "rev-vdW-DF2": [3.06, 3.06, -14.7, -9.2, -5.3], "r²SCAN+rVV10": [3.38, 3.38, -18.1, -12.0, -7.7], "optB88-vdW": [2.89, 2.89, -13.0, -7.7, -4.0], "RPBE": [2.31, 2.31, -6.8, -2.6, 0.3], "log10_prefactor": 17.7}, {"step": "2 H* → H2*", "times": "3/2", "rev-vdW-DF2": [0.96, 1.01, 4.0, 6.0, 7.3], "r²SCAN+rVV10": [1.18, 1.19, 2.2, 4.4, 6.0], "optB88-vdW": [0.88, 0.95, 4.7, 6.5, 7.8], "RPBE": [0.77, 0.93, 4.9, 6.7, 7.9], "bonds_at_the_saddle": "H–H 0.76 Å", "log10_prefactor": 14.9}, {"step": "H2* → H2(g)", "times": "3/2", "rev-vdW-DF2": [0.05, 0.05, 11.1, 11.0, 11.0], "r²SCAN+rVV10": [0.06, 0.06, 11.0, 10.9, 10.9], "optB88-vdW": [0.06, 0.06, 11.0, 10.9, 10.9], "RPBE": [-0.02, 0.0, 11.8, 11.6, 11.5], "log10_prefactor": 11.4}, {"step": "Ir* → Ir(s)", "reaction_energy_eV": {"rev-vdW-DF2": -1.83, "r²SCAN+rVV10": -1.93, "optB88-vdW": -1.73, "RPBE": -1.72}}]}, {"dose": "CH3OH", "sum": "CH3C(C)O* → CO(g) + 1/2 H2(g) + 2 CH*", "steps": [{"step": "CH3C(C)O* → CH3CO* + C*", "rev-vdW-DF2": [-0.16, 0.63, 5.1, 6.3, 7.0], "r²SCAN+rVV10": [-0.36, 0.52, 6.3, 7.2, 7.8], "optB88-vdW": [-0.11, 0.71, 4.3, 5.6, 6.5], "RPBE": [0.12, 0.95, 1.7, 3.4, 4.6], "bonds_at_the_saddle": "C–C 1.96 Å", "log10_prefactor": 11.8}, {"step": "CH3CO* → CH2CO* + H*", "values": "as above"}, {"step": "CH2CO* → CHCO* + H*", "values": "as above"}, {"step": "CHCO* → CO* + CH*", "values": "as above"}, {"step": "CO* → CO(g)", "values": "as above"}, {"step": "C* + H* → CH*", "rev-vdW-DF2": [-0.47, 0.63, 6.5, 7.6, 8.4], "r²SCAN+rVV10": [-0.37, 0.68, 6.0, 7.2, 8.1], "optB88-vdW": [-0.5, 0.66, 6.2, 7.3, 8.2], "RPBE": [-0.54, 0.62, 6.6, 7.7, 8.5], "bonds_at_the_saddle": "C–H 1.53 Å", "log10_prefactor": 13.2}, {"step": "2 H* → H2*", "times": "1/2", "values": "as above"}, {"step": "H2* → H2(g)", "times": "1/2", "values": "as above"}]}]}, "competing_reactions": {"fastest_steps_of_each_reactant_and_ligand": {"Ir(acac)(CO)2*": [{"step": "Ir(acac)(CO)2* → Ir(acac)(CO)* + CO*", "values": "as above"}, {"step": "Ir(acac)(CO)2* → Ir(CH3C(O)CC(CH3)O)(CO)2* + H*", "rev-vdW-DF2": [-0.22, 1.02, 3.0, 4.6, 5.7], "r²SCAN+rVV10": [-0.32, 0.99, 3.4, 4.9, 6.0], "optB88-vdW": [-0.03, 1.22, 0.9, 2.8, 4.2], "RPBE": [0.31, 1.53, -2.5, 0.1, 1.9], "bonds_at_the_saddle": "C–H 1.48 Å", "log10_prefactor": 13.6}, {"step": "Ir(acac)(CO)2* → Ir(CO)2* + acac*", "note": "Its top is the highest of several saddles.", "rev-vdW-DF2": [0.35, 1.16, 0.5, 2.6, 4.1], "r²SCAN+rVV10": [0.35, 1.17, 0.5, 2.6, 4.0], "optB88-vdW": [0.43, 1.21, 0.0, 2.2, 3.7], "RPBE": [0.48, 1.47, -2.7, -0.1, 1.8], "bonds_at_the_saddle": "Ir–O 2.51 Å", "log10_prefactor": 12.8}, {"step": "Ir(acac)(CO)2* → Ir(acac)(CO)2(g)", "rev-vdW-DF2": [2.99, 2.99, -12.9, -7.4, -3.6], "r²SCAN+rVV10": [3.57, 3.57, -19.0, -12.5, -7.9], "optB88-vdW": [3.0, 3.0, -13.0, -7.5, -3.7], "RPBE": [0.96, 0.96, 8.7, 10.4, 11.5], "log10_prefactor": 18.9}], "CH3OH*": [{"step": "CH3OH* → CH3OH(g)", "rev-vdW-DF2": [0.71, 0.71, 9.6, 10.7, 11.4], "r²SCAN+rVV10": [0.9, 0.9, 7.5, 9.0, 10.0], "optB88-vdW": [0.73, 0.73, 9.4, 10.5, 11.3], "RPBE": [0.04, 0.04, 13.0, 13.1, 13.1], "log10_prefactor": 16.9}, {"step": "acac* + CH3OH* → Hacac* + CH3O*", "rev-vdW-DF2": [0.27, 0.27, 9.8, 10.4, 10.8], "r²SCAN+rVV10": [0.21, 0.21, 10.3, 10.8, 11.2], "optB88-vdW": [0.29, 0.29, 9.6, 10.2, 10.6], "RPBE": [0.51, 0.51, 7.2, 8.2, 9.0], "bonds_at_the_saddle": "O–H 1.30 Å, O–H 1.16 Å", "log10_prefactor": 12.7}, {"step": "CH3OH* → CH2OH* + H*", "rev-vdW-DF2": [-0.22, 0.72, 6.8, 7.9, 8.7], "r²SCAN+rVV10": [-0.32, 0.75, 6.5, 7.7, 8.5], "optB88-vdW": [-0.16, 0.81, 5.9, 7.1, 8.1], "RPBE": [-0.01, 0.75, 6.5, 7.7, 8.5], "bonds_at_the_saddle": "C–H 1.53 Å", "log10_prefactor": 14.3}], "acac*": [{"step": "acac* + CH3OH* → Hacac* + CH3O*", "values": "as above"}, {"step": "acac* → CH3C(O)CC(CH3)O* + H*", "rev-vdW-DF2": [-0.39, 0.5, 9.4, 10.2, 10.7], "r²SCAN+rVV10": [-0.48, 0.52, 9.2, 10.0, 10.5], "optB88-vdW": [-0.36, 0.51, 9.2, 10.0, 10.6], "RPBE": [-0.46, 0.32, 11.2, 11.7, 12.0], "bonds_at_the_saddle": "C–H 1.48 Å", "log10_prefactor": 14.5}, {"step": "acac* → CH3C(CH)O* + CH3CO*", "rev-vdW-DF2": [-0.71, 0.39, 9.1, 9.8, 10.3], "r²SCAN+rVV10": [-0.8, 0.41, 9.0, 9.7, 10.2], "optB88-vdW": [-0.7, 0.37, 9.3, 10.0, 10.4], "RPBE": [-0.94, 0.36, 9.5, 10.1, 10.6], "bonds_at_the_saddle": "C–C 2.10 Å", "log10_prefactor": 13.2}], "CO*": [{"step": "CO* → CO(g)", "values": "as above"}, {"step": "CO* → C* + O*", "rev-vdW-DF2": [1.25, 3.12, -20.5, -14.8, -10.8], "r²SCAN+rVV10": [1.18, 3.24, -21.8, -15.9, -11.8], "optB88-vdW": [1.36, 3.23, -21.7, -15.8, -11.7], "RPBE": [1.66, 3.49, -24.5, -18.1, -13.6], "bonds_at_the_saddle": "C–O 1.82 Å", "log10_prefactor": 12.6}]}, "the_precursor_alone": {"about": "One dose and purge of the precursor on the clean face at 400 °C, in rev-vdW-DF2's simulation.", "gases_given_off_less_taken_up_per_nm2": {"CO(g)": 46, "H2(g)": 26, "C2H2(g)": 14, "Ir(acac)(CO)2(g)": -12, "CH2CO(g)": 0.66}, "left_on_each_nm2": {"C*": 3.1, "CH*": 1.4, "C2*": 0.85, "CHC*": 0.3}, "one_of_its_routes": "Ir(acac)(CO)2(g) → Ir(s) + 3/2 C2H2(g) + 4 CO(g) + 2 H2(g)", "steps": [{"step": "Ir(acac)(CO)2(g) → Ir(acac)(CO)2*", "values": "as above"}, {"step": "Ir(acac)(CO)2* → Ir(acac)(CO)* + CO*", "values": "as above"}, {"step": "Ir(acac)(CO)* → Ir(acac)* + CO*", "values": "as above"}, {"step": "Ir(acac)* → Ir(CH3C(O)CC(CH3)O)* + H*", "values": "as above"}, {"step": "Ir(CH3C(O)CC(CH3)O)* → Ir* + CH3C(O)CC(CH3)O*", "values": "as above"}, {"step": "CH3C(O)CC(CH3)O* → CH3C(C)O* + CH3CO*", "values": "as above"}, {"step": "CH3C(C)O* → CH3CO* + C*", "values": "as above"}, {"step": "CH3CO* → CH2CO* + H*", "times": "2", "values": "as above"}, {"step": "CH2CO* → CHCO* + H*", "times": "2", "values": "as above"}, {"step": "CHCO* → CO* + CH*", "times": "2", "values": "as above"}, {"step": "CO* → CO(g)", "times": "4", "values": "as above"}, {"step": "C* + H* → CH*", "values": "as above"}, {"step": "2 CH* → C2H2*", "times": "3/2", "values": "as above"}, {"step": "C2H2* → C2H2(g)", "times": "3/2", "values": "as above"}, {"step": "2 H* → H2*", "times": "2", "values": "as above"}, {"step": "H2* → H2(g)", "times": "2", "values": "as above"}, {"step": "Ir* → Ir(s)", "values": "as above"}]}, "by_thermodynamics": {"about": "Each reactant's most favourable overall reaction by itself or with the film, whatever its rate, among the calculated solids and this network's gases, by rev-vdW-DF2's free energy at 300 °C.", "Ir(acac)(CO)2": {"reaction": "Ir(acac)(CO)2(g) → Ir(s) + 13/4 C(s) + 2 CO2(g) + 7/4 CH4(g)", "electronic energy, and free energy at 200, 300 and 400 °C with each gas at 1 bar, in eV": {"rev-vdW-DF2": [-2.57, -4.21, -4.52, -4.82], "r²SCAN+rVV10": [-2.59, -4.23, -4.54, -4.84], "optB88-vdW": [-2.44, -4.08, -4.39, -4.69], "RPBE": [-2.17, -3.81, -4.12, -4.43]}, "agreement": "The functionals agree on the sign at 300 °C, where they differ by up to 0.42 eV, or 10% of its mean size."}, "CH3OH": {"reaction": "CH3OH(g) → 1/4 CO2(g) + 3/4 CH4(g) + 1/2 H2O(g)", "electronic energy, and free energy at 200, 300 and 400 °C with each gas at 1 bar, in eV": {"rev-vdW-DF2": [-0.68, -0.99, -1.04, -1.09], "r²SCAN+rVV10": [-0.7, -1.01, -1.06, -1.11], "optB88-vdW": [-0.68, -0.99, -1.04, -1.1], "RPBE": [-0.78, -1.09, -1.15, -1.2]}, "agreement": "The functionals agree on the sign at 300 °C, where they differ by up to 0.11 eV, or 10% of its mean size."}}, "decomposition_in_the_gas": {"method": "Single points in Gaussian bases in our DFT code, on PBE0-D3(BJ) structures, for the single steps that a search with the learned potential OrbMol-v2 found likeliest. Saddles have transition-state theory's rates, and bonds that break without one a ceiling, from rejoining at every collision. The rates are for 10 Pa of the vapour in 100 Pa of N2, and are forward ones alone, so less is lost where the products rejoin. Surfaces, chains and routes of several steps aren't counted, and can be far faster. Against 5 measured rates of silanes' and aluminium alkyls' eliminations at high pressure, the rates were off by a mean factor of 18.1 in ωB97M-V, 19.8 in PBE0-D3(BJ) and 86.0 in r²SCAN-D4. As free-energy barriers, in ωB97M-V, 8 differences between them of over 0.2 eV (0.68 on average) were 29% off, and 100% had the right sign. So ωB97M-V missed our pass mark (tenfold, with differences under 50% off and 85% right in sign). No transition metal's rate was checked, nor the slowing at low pressure. These rates aren't in the simulation.", "Ir(acac)(CO)2": {"fastest_at_400_°C": "Ir(acac)(CO)2 → Ir(acac)(CO) + CO", "log10 of a ceiling on the calculated channels' forward rate per second at 200, 300 and 400 °C": {"ωB97M-V": [-11.7, -6.4, -2.7], "PBE0-D3(BJ)": [-14.8, -9.0, -5.0], "r²SCAN-D4": [-15.8, -9.8, -5.7], "ωB97M(2)": [-13.8, -8.1, -4.2], "CCSD(T)": [-12.9, -7.4, -3.6]}}, "CH3OH": {"fastest_at_400_°C": "CH3OH → CH3 + OH", "log10 of a ceiling on the calculated channels' forward rate per second at 200, 300 and 400 °C": {"ωB97M-V": [-27.2, -20.1, -15.0], "PBE0-D3(BJ)": [-26.3, -19.3, -14.4], "r²SCAN-D4": [-24.5, -17.9, -13.2], "ωB97M(2)": [-27.5, -20.3, -15.2], "CCSD(T)": [-26.8, -19.7, -14.8]}}}}, "simulated_growth": {"about": "Simulated every 25 °C. Growth is the metal's atoms a nm² in the last cycle, and counts from 0.15. It's unlimited, as in chemical vapour deposition, if it's over 30 or if a dose of the precursor by itself still deposits over a quarter as much after 200 to 1,900 s of it, on the shared steps, which lack any traps or routes that this cycle's add. That deposit may then still be changing, by tenfold or more. What one reactant deposits otherwise is named at about that share, and etching is a net loss of the metal. Such rates assume an endless supply of gas. Self-limited growth needn't be saturated, since the cycle may clear the residues that stop a reactant by itself. A window is where growth is self-limited, the metal's share of the deposit is within 9 at.% of the film's, the precursor doesn't go on depositing with its residues, and no foreign solid is named. One is named only if it's favoured at the end of every dose (in unlimited growth, of the precursor's), among the elements and the incomplete set of compounds, nearly all binary, that were calculated. The face also has to hold over one atom a nm² of each of its foreign elements, even if only in whole ligands, so a solid may be favoured within a window too. Of several, the one that gains most for each of its atoms is named, though another may be more stable. All four functionals put every checked deposition from a halide, a carbonyl or RuO4 too far uphill, by about half of its enthalpy's mean size, so a lack of growth, or etching, may be false even where they agree.", "doubt": "The precursor's carbon has no sink in the model's main runs, so any that stays shuts the face, and limits the growth by assumption. A lack of deposition by the precursor alone, or a window's upper end, is therefore no sign that it's stable. In the other limit, if its carbon can also become graphite with no barrier, which may be too easy, the precursor alone first goes on depositing at 175 °C in rev-vdW-DF2. Only bare C atoms and chains become graphite, so any other fragments can jam the face, and delay that by over 100 K.", "rev-vdW-DF2": {"outcomes": {"50 to 250 °C": "no growth of Ir, with solid C favoured", "275 to 650 °C": "unlimited growth, with solid C favoured"}, "°C": [100, 150, 200, 250, 300, 350, 400], "Ir in a cycle": [0, 0, 0, 0.069, 0.68, 2.5, 9.2], "Ir from the precursor alone, with no sink for its carbon": [0, 0.015, 0, 0.018, 0.36, 2.4, 8.9], "Ir from the precursor alone, if its residues can form solids, and its carbon graphite, with no barrier": [0, 0.11, 1.5, 22, 220, 1600, 8200], "C left in broken ligands by its first dose": [6.7, 5.9, 7.4, 13, 13, 8.8, 6.8], "at_250_°C_where_the_cycles_give_no_growth": {"left_on_each_nm2": {"CH*": 5.3, "CH3C(C)O*": 1.9, "CH2C*": 0.3, "CHC*": 0.099}, "most_limiting_step": "C2H2* → C2H2(g), in the dose and purge of Ir(acac)(CO)2. Its barrier on the bare face is 3.06 eV. Made ten times faster both ways, it raises the growth a few cycles later from 0.069 to 0.17, the most of 21 tried that pile up no residue. Over the last 20 of 200 more cycles the mean growth is 0.17 with that haste, and 0.069 without."}}, "r²SCAN+rVV10": {"outcomes": {"50 to 275 °C": "no growth of Ir, with solid C favoured", "300 to 650 °C": "unlimited growth, with solid C favoured"}, "°C": [100, 150, 200, 250, 300, 350, 400], "Ir in a cycle": [0, 0.0083, 0, 0.011, 0.15, 1.0, 7.6], "Ir from the precursor alone, with no sink for its carbon": [0, 0.0058, 0, 0, 0.11, 0.95, 7.5], "Ir from the precursor alone, if its residues can form solids, and its carbon graphite, with no barrier": [0, 0.021, 0.37, 4.4, 47, 370, 2200], "C left in broken ligands by its first dose": [7.5, 6.3, 5.0, 8.2, 10, 9.7, 8.7], "at_275_°C_where_the_cycles_give_no_growth": {"left_on_each_nm2": {"CH*": 8.5, "CH3C*": 0.36, "CH2C*": 0.31, "CHC*": 0.15}, "most_limiting_step": "C2H2* → C2H2(g), in the dose and purge of Ir(acac)(CO)2. Its barrier on the bare face is 3.38 eV. Made ten times faster both ways, it raises the growth a few cycles later from 0.06 to 0.13, the most of 23 tried that pile up no residue. Over the last 20 of 200 more cycles the mean growth is 0.13 with that haste, and 0.06 without."}}, "optB88-vdW": {"outcomes": {"50 to 250 °C": "no growth of Ir, with solid C favoured", "275 °C": "self-limited growth, with solid C favoured", "300 to 650 °C": "unlimited growth, with solid C favoured"}, "°C": [100, 150, 200, 250, 300, 350, 400], "Ir in a cycle": [0, 0, 0, 0.042, 0.75, 3.2, 8.3], "Ir from the precursor alone, with no sink for its carbon": [0, 0.008, 0, 0.0073, 0.21, 1.9, 8.3], "Ir from the precursor alone, if its residues can form solids, and its carbon graphite, with no barrier": [0, 0.12, 2.1, 33, 340, 2400, 12000], "C left in broken ligands by its first dose": [7.3, 6.3, 11, 16, 16, 12, 5.7], "at_250_°C_where_the_cycles_give_no_growth": {"left_on_each_nm2": {"CH3C(C)O*": 5.0, "CH*": 0.6, "O*": 0.56}, "most_limiting_step": "CH3CO* → CH2CO* + H*, in the dose and purge of CH3OH. Its barrier on the bare face is 1.08 eV. Made ten times faster both ways, it raises the growth a few cycles later from 0.042 to 0.19, the most of 31 tried that pile up no residue. Over the last 20 of 200 more cycles the mean growth is 0.2 with that haste, and 0.042 without."}}, "RPBE": {"outcomes": {"50 to 650 °C": "no growth of Ir, with solid C favoured"}, "°C": [100, 150, 200, 250, 300, 350, 400], "Ir in a cycle": [0, 0, 0, 0, 0, 0, 0], "Ir from the precursor alone, with no sink for its carbon": [0, 0, 0, 0, 0, 0, 0], "Ir from the precursor alone, if its residues can form solids, and its carbon graphite, with no barrier": [0, 0.0072, 0.036, 0.32, 0.53, 0.47, 0.38], "C left in broken ligands by its first dose": [0, 0.23, 0.91, 0.76, 0.98, 0.93, 0.73], "at_400_°C_where_the_cycles_give_no_growth": {"left_on_each_nm2": {"C*": 1.9}, "most_limiting_step": "The face is still slowly filling with C, of which the doses remove less than they bring."}}, "rev-vdW-DF2, if every adsorbate crowds every other": {"50 to 250 °C": "no growth of Ir, with solid C favoured", "275 to 650 °C": "unlimited growth, with solid C favoured"}}, "one_simulated_cycle": {"about": "Cycle 26 of rev-vdW-DF2's simulation at 275 °C, on each nm². Only the largest amounts are given.", "doses": [{"dose": "Ir(acac)(CO)2", "gases_given_off_less_taken_up": {"CO(g)": 0.57, "H2(g)": 0.28, "Ir(acac)(CO)2(g)": -0.24, "C2H2(g)": 0.22}, "left_after_its_purge": {"CH*": 5.5, "CH3C(C)O*": 1.6, "CH2C*": 0.33, "CHC*": 0.23, "C*": 0.054, "CH3C*": 0.053}}, {"dose": "CH3OH", "gases_given_off_less_taken_up": {"H2(g)": 0.85, "CO(g)": 0.6, "CH3OH(g)": -0.43, "HCHO(g)": 0.19, "C2H2(g)": 0.14}, "left_after_its_purge": {"CH*": 6.0, "CH3C(C)O*": 1.2, "CH2C*": 0.33, "CHC*": 0.21, "C*": 0.071}}]}, "simulated_window_up_to_400_°C": {"rev-vdW-DF2": "none", "r²SCAN+rVV10": "none", "optB88-vdW": "none", "RPBE": "none", "agreement": "No functional has one.", "rev-vdW-DF2, if every adsorbate crowds every other": "none", "self-limited growth, without the window's other conditions": {"rev-vdW-DF2": "none", "r²SCAN+rVV10": "none", "optB88-vdW": "275 °C", "RPBE": "none"}}}